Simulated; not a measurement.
{"formula": "Mg8Cu2In", "space_group": "C2/m", "property": "Bader charges", "method": {"name": "r²SCAN, with Bader's analysis of the density", "program": "our DFT code", "known_error": "In our tests on over 100 crystals, our DFT code's and VASP's mean charges of an element differed by 0.01 e in the median, and by about 0.3 e at most, in perchlorates, where our DFT code's match a calculation with all the electrons."}, "notes": ["Sites are numbered by element in the order of the structure's list, and are given only where an element's atoms differ by 0.05 e or more.", "A Bader charge is not an oxidation state: in a salt it's usually smaller, and in an alloy it also counts how the atoms share the space.", "Our own script averages the atoms' charges, and gives any maximum of the density on a bond between two like atoms of a non-metal or metalloid to those atoms.", "Electrons between the atoms, as in an electride, count as an atom's unless the density has a maximum there."], "values": {"mean_charges_e": {"Mg": 1.28, "Cu": -3.74, "In": -2.76}, "charges_of_unlike_sites_e": {"Mg1": 1.35, "Mg2": 1.17, "Mg3": 1.3}, "mean_basin_volumes_Å3": {"Mg": 9.9, "Cu": 48.1, "In": 53.2}}, "structure": {"cell": {"a": 7.971, "b": 12.081, "c": 4.924, "beta": 105.62}, "sites": [["Mg", "4g", 0, 0.2481, 0], ["Mg", "4i", 0.3913, 0, 0.2018], ["Mg", "8j", 0.1976, 0.1296, 0.5838], ["Cu", "4h", 0, 0.3128, 0.5], ["In", "2a", 0, 0, 0]], "relaxed_in": "r²SCAN", "starting_structure": "a calculated one from the Alexandria database"}, "ground_state": {"method": "r²SCAN", "program": "our DFT code", "energy_above_hull_meV_per_atom": 73, "magnetic_order": "none"}, "run_times": {"this_property": ["Our DFT code, r²SCAN single point with Bader charges (11 atoms, 384 k-points): 15 s on 16 vCPUs (AMD EPYC)."]}}